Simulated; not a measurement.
{"film": "amorphous In–Ga–Zn oxide (In:Ga:Zn = 1:4:1)", "defect": "one F in place of an O", "series": "F atoms in place of O in amorphous In–Ga–Zn oxide (In:Ga:Zn = 1:4:1), from site to site", "method": "Plane-wave PAW DFT in our DFT code, at the one k-point (¼, ¼, ¼) and at the film's own fixed lattice. r²SCAN found the structures, with the middle of a smooth cutoff at 330 eV in the searches and then at 540 eV. HSE06, DD-PBE0 and HISS are single points at those structures, at 510 eV. DD-PBE0 has 1/ε∞ = 0.294 of exact exchange, by the film's calculated ε∞, and HISS is a double range-separated hybrid. An even number of electrons was relaxed without spin, and then tested for a lower magnetic state in r²SCAN, but not in the hybrids. \"HSE06, relaxed\" is no single point, but has each structure converged again in HSE06. At each charge DFT relaxed starting structures about the site. Where a first round of those gave a form of the wanted sort, with an even number of electrons, a learned potential proposed more. The lowest form of that sort was taken, which needn't be the lowest in the cell. Where hops were searched, it then settled, step by step, into any lower minimum that it reaches with its charge kept, either over less than 0.2 eV or, if that minimum is no hop away, by a way no higher than its lowest hop. The film wasn't annealed about it. At +1 it's the ion F⁻ at the chosen O's site, or within 2.5 Å of it. At −1, r²SCAN searched for a form that traps two further electrons on metals, of which one lies within 4.2 Å of that site or of the ion. Where there is none, or the level (+1/−1) lies over the conduction edge, it's a shallow donor as far as this search shows, and any such trap is at most metastable. Its starts had the ion at or beside its site, so that form and level are for an ion that has had no time to diffuse away. Parting into a neutral vacancy and a distant ion is often lower, and is estimated apart, where both were calculated. That adds the vacancy's formation energy to that of the added ion that is its cell's lowest in r²SCAN, with no interaction or barrier. Charge 0 wasn't searched, since all three traps of one electron that we tested gave it to the band in a larger cell. A formation energy has the Fermi level at the same method's conduction edge, counts F from ½F₂ and O from ½O₂ at rest, and has Kumagai and Oba's correction for a charge's images. A level (q/q′) is the Fermi level at which those charges' lowest forms tie. Unless they say otherwise, levels are counted from the same method's conduction edge in the perfect cell, with its atoms at rest, so a positive one is in the band. The valence edge is that cell's highest filled level, and a level under it means that the holes would rather be in the band. Two charges' forms may lie at different places, and what is calculated from both then includes the energy of that move. The edges are from a 2×2×2 mesh through Γ. Electrons that spread over more than a quarter of the atoms are the band's, and give no value. Atoms' charges and spins, lengths and harmonic wavenumbers are r²SCAN's, the last with all but the defect's own atoms held. A free energy adds the ideal gases, those atoms' modes and an O₂'s spin states, less the chosen O's three modes for each O of the film that those atoms include or replace, and no other change in the film's vibrations or edges. To see whether the glass itself had relaxed, each of r²SCAN's forms was undone and relaxed, which can miss a gain. A form one hop away wasn't, and may include one. It's the end of a hop that was recorded, and others may end lower. In, Ga and Zn count as bonded to O, F or N within 2.65, 2.35 and 2.5 Å, and to Cl within 0.35 more. Two anions are bonded within 2.1 Å, or 2.3 with Cl. A metal's count of O leaves out an added O₂. Its bond to O is broken or made if it passes that length by 0.15 Å on both sides. Coordinates are in Å from the middle of the defect's anions, or from the O that has most of a lone hole, as are a form's distances to the chosen site and to other forms. The film's change leaves out any atom that is added or taken out, with its bonds.", "film's_making": "The film is modelled by 8 cubic, periodic and stoichiometric cells of 174 atoms, with no surface and no hydrogen of their own. A learned potential cooled each from a melt, at 10 K/ps from 1,900 to 700 K, at no pressure. r²SCAN relaxed the cells to zero pressure, though a cube keeps a shear stress of about 1 GPa, and aged them: it put a vacancy (neutral, and +2) or a proton at each O, or a hydride beside each metal atom, relaxed, undid that and relaxed again, and kept any form that was over 0.04 eV lower with no O–O or metal–metal bond. A wider search can still find lower ones. A sputtered or ALD film isn't made so, and its structure may differ.", "known_errors": "At 30 sites of ten such defects in three compositions, r²SCAN's search was repeated with up to twice the starts and other random shakes. Of their 55 forms, 51 kept their energy within 0.05 eV. The other four differed by 0.3 to 0.5 eV (20 to 35% of r²SCAN's mean gap), two each way, so a search can miss a lower form. The two that fell were among the five traps beside F or Cl, so the level (+1/−1) may well be too high, there by 0.15 eV. In cells four times as large, relaxed again in r²SCAN at the lower cutoff and with no new search, 55 formation energies moved by 0.13 eV, and 39 levels by 0.12 (root mean squares; both about 9% of that gap). Those of charged added O, of two holes and of two trapped electrons moved by up to 0.5. At the same structures, 16 r²SCAN levels differed in VASP by 0.04 eV, and 47 formation energies by 0.08 (root mean squares; 3 and 6% of that gap). From each method's conduction edge, 27 two-electron levels of added O, and of N, F or Cl in an O's place, lay on average 0.60 eV higher in r²SCAN than in the RPA with G₀W₀'s edge, and 0.42 higher in HSE06 (20 and 14% of G₀W₀'s gap). DD-PBE0's and HISS's differed from the RPA's by 2 and 4% of it (root mean squares).", "lab_check": "No energy or level of this defect in an amorphous film was compared with a measurement, so those and their trends with composition are unchecked. In crystals, the enthalpies of making ZnF₂ and GaF₃ from their metals' oxides and F₂, with O₂ given off, were compared with measured ones, at 298 K and with r²SCAN's harmonic modes. HSE06's were 2.5% off (0.05 eV for each F; a root mean square), within our bar of 0.2 eV, r²SCAN's and DD-PBE0's 3%, and HISS's 6%. In crystalline In₂O₃ and ZnO, r²SCAN's search found no form that traps further electrons. That agrees with measured films of In₂O₃ and (Mg,Zn)O, in which F is a shallow donor, though most of their F gives no carrier. HSE06's gap of amorphous InGaZnO₄ is 21% under measured ones, and DD-PBE0's and HISS's are 8 to 9% over.", "cell": {"atoms": "In12 Ga48 Zn12 O102", "side_Å": 12.8, "film's_density_g/cm³": 5.53}, "site": "cell 8, site 91 (InGaZn), an O that was chosen at random, apart from its cell's others", "that_O_in_the_perfect_film": {"its_metals_(and_how_many_O_each_has)": "Ga at 1.82 Å (4 O), Zn at 1.96 Å (5 O), In at 2.08 Å (6 O)", "Bader_charge_e": -1.28, "electron's_potential_energy_over_the_mean_at_O_eV": 0.36, "atoms_within_3.5_Å_of_it_xyz": "O 0.00 0.00 0.00; Ga -1.21 0.97 -0.96; Zn 0.06 -1.47 -1.29; In 1.65 0.89 0.90; O -0.53 0.26 -2.63; O 0.67 0.46 2.86; O 1.68 -2.52 -0.46; O -2.93 0.31 -0.99; O -1.51 2.71 -0.33; O 2.58 1.21 -1.27; O -1.70 -2.47 -0.91; Ga -1.13 0.17 2.94; O -2.46 0.89 1.83; O 1.38 2.88 0.16; O -1.80 -1.46 2.35; O 3.09 -0.53 1.35"}, "cell's_gap_eV": {"r²SCAN": 1.56, "HSE06": 2.76, "DD-PBE0": 3.91, "HISS": 3.7, "HSE06, relaxed": 2.81}, "calculated_static_permittivity_in_the_correction": 11.9, "charges": [{"charge": "+1", "starting_structures": "25", "it_is": "a fluoride ion", "its_anions": [{"atom": "F", "its_metals_(and_how_many_O_each_has)": "Ga at 1.96 Å (4 O), In at 2.20 Å (5 O), Zn at 2.24 Å (4 O)", "Bader_charge_e": -0.78}], "from_the_chosen_site_Å": 0.21, "film's_change": {"furthest_move": "O by 0.43 Å", "bonds_made": "1 Ga–O"}, "atoms_within_3.5_Å_xyz": "F 0.00 0.00 0.00; Ga -1.19 1.02 -1.18; In 1.76 0.79 1.06; Zn 0.06 -1.68 -1.48; O -0.43 -0.05 -2.60; O -1.48 2.55 -0.15; O -2.82 0.17 -0.93; O 0.67 0.25 2.89; O 2.55 1.01 -1.16; O 1.38 2.71 0.26; O 1.60 -2.65 -0.44; O -1.62 -2.64 -0.86; O -2.47 0.69 1.96; Ga -1.14 -0.03 3.04; O -1.77 -1.66 2.40; O 3.08 -0.74 1.43; O -0.31 2.52 -2.39", "its_own_atoms'_wavenumbers_cm⁻¹": [395, 258, 218], "formation_energy_eV": {"r²SCAN": -0.69, "HSE06": -0.41, "DD-PBE0": 0.07, "HISS": 0.07, "HSE06, relaxed": -0.37}, "of_which_the_images'_correction_in_r²SCAN_eV": 0.12, "to_add_for_a_free_energy_eV": {"against": "1 bar of F₂ and 0.2 bar of O₂"}}, {"charge": "−1", "starting_structures": "46, of which 25 shared their charge with a band, or had no bond to hold it", "it_is": "a fluoride ion, with two electrons trapped near it", "its_anions": [{"atom": "F", "its_metals_(and_how_many_O_each_has)": "Ga at 1.93 Å (4 O), In at 2.24 Å (3 O), Zn at 2.32 Å (4 O)", "Bader_charge_e": -0.8}], "trapped_electrons": {"in_a_bond_whose_level_is_mixed_with_r²SCAN's_highest_valence_state,_or_lies_under_it": "In with 3 O (and gains 0.78 e), Ga with 3 O (and gains 0.39 e)", "closest_of_those_metals": "In–Ga at 2.76 Å, against 3.33 in the perfect film"}, "from_the_chosen_site_Å": 0.29, "film's_change": {"furthest_move": "O by 1.83 Å", "move_over_0.5_Å": "4 O and 2 Ga", "bonds_broken": "2 In–O, 2 Ga–O and 1 Zn–O", "bonds_made": "5 Ga–O"}, "atoms_within_3.5_Å_xyz": "F 0.00 0.00 0.00; Ga -1.11 1.00 -1.22; In 1.98 0.40 0.96; Zn 0.07 -1.80 -1.46; O -0.32 -0.14 -2.57; O -1.33 2.55 -0.22; O -2.76 0.20 -0.95; O 0.84 0.18 2.81; O 1.84 2.44 0.22; O -2.34 0.72 1.93; Ga -0.98 -0.05 2.96; O -1.63 -2.64 -0.83; O 1.65 -2.70 -0.60; O -1.65 -1.64 2.26; O 2.29 1.15 -2.02; O -0.21 2.47 -2.45", "its_own_atoms'_wavenumbers_cm⁻¹": [413, 225, 215], "trapped_electrons'_Kohn–Sham_level_from_the_conduction_edge_eV": {"HSE06": -2.15, "DD-PBE0": -3.18, "HISS": -2.81, "HSE06, relaxed": -2.21}, "formation_energy_eV": {"r²SCAN": 0.3, "HSE06": 0.28, "DD-PBE0": -0.09, "HISS": 0.36, "HSE06, relaxed": 0.25}, "of_which_the_images'_correction_in_r²SCAN_eV": 0.04, "to_add_for_a_free_energy_eV": {"against": "1 bar of F₂ and 0.2 bar of O₂"}}], "between_the_charges'_forms_in_r²SCAN_Å": {"+1 and −1": 0.2}, "levels_from_the_conduction_edge_eV": {"(+1/−1)": {"r²SCAN": 0.5, "HSE06": 0.34, "DD-PBE0": -0.08, "HISS": 0.14, "HSE06, relaxed": 0.31}}, "stablest_of_these_charges_at_the_conduction_edge,_before_any_hop": {"r²SCAN": "+1", "HSE06": "+1", "DD-PBE0": "−1", "HISS": "+1", "HSE06, relaxed": "+1"}, "those_methods_agree_on_it": false, "formation_energy_of_this_site's_bare_vacancy,_before_any_settling_elsewhere,_by_charge_eV": {"+2": {"r²SCAN": 4.73, "HSE06": 5.03, "DD-PBE0": 6.05, "HISS": 6.21, "HSE06, relaxed": 5.09}, "0": {"r²SCAN": 3.5, "HSE06": 3.32, "DD-PBE0": 3.42, "HISS": 3.78, "HSE06, relaxed": 3.33}}, "energy_of_filling_it_from_½F₂,_with_electrons_at_the_conduction_edge_eV": {"from charge 0 to +1": {"r²SCAN": -4.19, "HSE06": -3.72, "DD-PBE0": -3.34, "HISS": -3.7, "HSE06, relaxed": -3.69}, "from charge +2 to +1": {"r²SCAN": -5.42, "HSE06": -5.43, "DD-PBE0": -5.98, "HISS": -6.14, "HSE06, relaxed": -5.46}}, "if_it_parts_into_that_vacancy_and_a_distant_ion": {"added_ions_compared_in_this_cell": 2, "formation_energy_of_the_lowest_at_−1_eV": {"r²SCAN": -3.72, "HSE06": -3.73, "DD-PBE0": -4.3, "HISS": -4.53, "HSE06, relaxed": -3.73}, "its_sum_with_the_neutral_vacancy's_eV": {"r²SCAN": -0.22, "HSE06": -0.41, "DD-PBE0": -0.88, "HISS": -0.76, "HSE06, relaxed": -0.4}, "that_sum_over_the_searched_form_at_−1_eV": {"r²SCAN": -0.52, "HSE06": -0.69, "DD-PBE0": -0.79, "HISS": -1.11, "HSE06, relaxed": -0.66}, "level_(+1/−1)_with_that_sum,_from_the_conduction_edge_eV": {"r²SCAN": 0.23, "HSE06": 0.0, "DD-PBE0": -0.48, "HISS": -0.41, "HSE06, relaxed": -0.02}}, "notes": ["In r²SCAN, HSE06, HISS and relaxed HSE06 it's a shallow donor here, unless the ion can leave its site behind, and this form at −1 is at most metastable."], "note_on_the_runs": "A run of rough relaxations has up to four, with the time of all and the steps of the longest.", "run_times": ["rough r²SCAN relaxations of a search, in our DFT code, 30 runs (174 atoms): 150 to 3,013 s each on 4 vCPUs (AMD EPYC, Intel Xeon).", "relaxations with a learned potential, and not DFT (174 atoms): 7 s on one shared H100.", "r²SCAN relaxation and single point, in our DFT code, 4 runs (174 atoms): 142 to 263 s each on 8 vCPUs (AMD EPYC, Intel Xeon).", "single points in HSE06, DD-PBE0, HISS, with the search for lower states, in our DFT code, 3 runs (174 atoms): 39 to 66 s each on one H100.", "HSE06 relaxation and single point, in our DFT code, 3 runs (174 atoms): 22 to 25 s each on one H100.", "r²SCAN force constants by finite differences, in our DFT code, 3 runs (174 atoms): 263 to 713 s each on 8 vCPUs (AMD EPYC, Intel Xeon).", "the molecule F₂ in each method, with its modes, in our DFT code (2 atoms): 341 s on 8 vCPUs (Intel Xeon).", "the molecule O₂ in each method, in our DFT code (2 atoms): 68 s on one H200.", "rough r²SCAN relaxations of a search, in our DFT code (174 atoms): 40 s on 8 vCPUs (AMD EPYC).", "single points in r²SCAN, HSE06, DD-PBE0, HISS, with the search for lower states, in our DFT code (174 atoms): 137 s on one H100.", "single points in HSE06, with the search for lower states, in our DFT code (174 atoms): 43 s on one H100."]}